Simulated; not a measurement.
{"material": "amorphous Hf₈₀Zr₁₁Mg₉ oxynitride with 35% N", "nominal_atomic_percent": {"Hf": 30.47, "Mg": 3.43, "N": 21.67, "O": 40.24, "Zr": 4.19}, "how_its_cells_were_made": "The learned potential PET-MAD-S 1.6 cooled 6 melts of about 102 atoms (starting temperature 4200 to 4500 K) at 93 to 290 K/ps, with its pressure corrected to DFT's, to 45% of their starting temperature, and then to 300 K in a few ps. VASP, in r²SCAN+rVV10 without spin, then relaxed each glass's atoms and volume at 0 K. Springs kept the hot anions from pairing. So fast a quench leaves more disorder than a real glass has, and the composition may really crystallise or unmix.", "cell": "Number 6 of 6. One cell's values scatter about the glass's.", "atoms_in_the_cell": {"Hf": 31, "Mg": 4, "N": 22, "O": 41, "Zr": 4}, "structure": {"method": "A learned potential's quench, last relaxed in r²SCAN+rVV10 by our DFT code.", "cubic_cell_side_angstrom": 10.932, "positions_angstrom": {"Hf": [[3.73, 8.25, 6.07], [1.28, 1.55, 2.71], [3.38, 10.08, 2.1], [2.19, 0.05, 5.29], [5.36, 0.87, 10.26], [9.48, 10.11, 4.18], [4.01, 5.3, 3.87], [0.34, 9.21, 1.73], [7.52, 1.79, 5.42], [0.98, 4.47, 2.0], [5.89, 8.85, 9.06], [8.31, 0.67, 9.0], [8.92, 4.07, 0.64], [8.34, 9.32, 0.48], [0.53, 5.83, 9.87], [4.61, 1.99, 2.33], [10.65, 9.19, 8.32], [7.06, 4.37, 3.31], [7.61, 8.6, 6.37], [3.63, 6.1, 8.55], [5.51, 10.74, 4.73], [9.46, 3.34, 7.7], [6.37, 6.59, 0.5], [10.03, 7.11, 5.18], [6.88, 5.33, 6.32], [2.78, 0.75, 8.52], [8.48, 6.34, 8.71], [1.67, 4.84, 6.29], [6.0, 7.71, 3.42], [6.06, 3.91, 9.16], [8.2, 1.34, 2.26]], "Mg": [[4.19, 2.85, 6.53], [9.8, 3.66, 4.38], [3.04, 8.91, 9.66], [1.79, 7.49, 3.83]], "N": [[10.39, 7.29, 8.87], [10.4, 5.5, 0.96], [4.35, 10.5, 9.11], [2.33, 5.78, 2.68], [4.37, 0.37, 1.0], [7.73, 4.39, 7.96], [6.12, 5.9, 4.48], [8.66, 3.26, 2.48], [7.33, 8.06, 1.75], [1.19, 0.11, 1.27], [9.22, 10.39, 2.11], [3.17, 0.73, 3.57], [10.74, 8.34, 3.5], [3.17, 4.06, 5.26], [7.8, 3.77, 5.23], [6.37, 1.3, 3.26], [9.74, 10.26, 9.81], [2.26, 8.42, 1.5], [8.57, 6.66, 6.61], [4.5, 5.09, 10.17], [4.97, 6.56, 2.01], [7.71, 5.47, 1.71]], "O": [[2.39, 1.47, 6.72], [0.88, 6.33, 5.25], [7.36, 5.07, 10.28], [6.55, 7.29, 7.78], [3.99, 10.34, 6.03], [9.52, 5.67, 3.88], [5.15, 3.86, 2.94], [0.5, 0.21, 4.17], [8.27, 8.22, 4.35], [5.13, 2.74, 0.39], [9.94, 4.63, 9.3], [7.41, 9.91, 7.94], [5.76, 8.66, 5.48], [3.82, 7.35, 4.3], [0.6, 3.27, 3.58], [4.88, 7.97, 10.58], [5.57, 1.58, 5.89], [1.83, 1.81, 9.93], [1.91, 4.85, 8.43], [9.82, 9.19, 6.38], [5.12, 4.66, 7.47], [2.3, 7.08, 9.85], [8.68, 1.7, 0.21], [8.51, 1.56, 7.13], [0.08, 2.68, 1.07], [2.97, 6.44, 6.68], [5.0, 9.53, 3.16], [1.95, 4.85, 0.2], [7.52, 10.49, 5.2], [4.16, 2.38, 8.89], [10.73, 3.87, 6.29], [10.08, 1.9, 8.97], [1.96, 8.99, 5.4], [6.9, 10.47, 10.41], [7.58, 7.79, 10.02], [1.57, 9.97, 8.59], [4.14, 8.1, 8.1], [2.69, 2.86, 1.73], [6.79, 2.01, 9.24], [9.09, 1.27, 4.17], [9.98, 8.1, 0.72]], "Zr": [[3.22, 6.62, 0.96], [9.15, 6.85, 2.22], [3.25, 3.36, 10.61], [10.9, 1.15, 10.74]]}}, "density": {"method": "The volume that VASP's r²SCAN+rVV10 gave after the learned potential's quench.", "known_error": "It was 4% from the measured density (root mean square) in 45 oxide glasses and dense films.", "g_per_cm3": 8.84}, "thermal_conductivity": {"method": "Calculated by the harmonic theory of Allen and Feldman, in r²SCAN+rVV10 without spin, by our plane-wave PAW DFT code. That relaxed the cell's atoms again at its volume, to 0.003 eV/Å, and found its force constants by perturbation theory, at 500 eV and Γ. They were interpolated to 4×4×4 wavevectors, with the long-ranged forces of the Born charges. A mode's diffusivity sums its couplings to the others by the heat flux, and we gave that sum's delta function a Gaussian's standard deviation of 1.1 meV, which is four spacings of the lower half of the modes. The modes have Bose–Einstein statistics, and the structure is frozen at every temperature. Anharmonicity, the long free paths of sound waves, any electrons' heat and a film's interfaces are left out.", "known_error": "It usually reads low, and it failed its check on films. For about 55 bulk oxide glasses at room temperature, it gave a median 0.8 of the measured value, and 0.65 to 1.1 for eight in ten. About a quarter of those were measured as diffusivities, which we multiplied by our own heat capacities. For 19 oxide and nitride films the median was 0.8 too, but that range was 0.5 to 1.6, and it predicted the changes between one laboratory's films no better than assuming none. In–Zn and In–Ga–Zn oxides read 0.45 to 0.75, and no oxide of Hf or Zr could be checked. Other temperatures are nearly unchecked, and the cold values can be much lower still, as Si₃N₄'s was at 100 K.", "at_300_k_w_per_m_k": 0.795, "along_x_y_and_z_at_300_k_w_per_m_k": [0.824, 0.797, 0.763], "by_temperature_w_per_m_k": {"100 K": 0.406, "150 K": 0.547, "200 K": 0.656, "250 K": 0.736, "300 K": 0.795, "400 K": 0.869, "500 K": 0.91, "600 K": 0.935}}, "dielectric_response": {"method": "Perturbation theory in r²SCAN+rVV10 by our DFT code, on a shifted 2×2×2 mesh, with the ions' part from the harmonic modes at Γ. One soft mode can dominate that part in a cell.", "known_error": "These weren't themselves checked against measurements. In 356 oxide cells both constants were a median 2% above those of a method in VASP, whose static constant erred by about 25% against measured oxides. That one was 1.6 to 1.8 times too high for five of nine films with much La or Zr, and only 0.4 to 0.6 of the four highest measured constants, those of Nb₂O₅, SrTa₂O₆, LaLuO₃ and a bismuth borate.", "electronic_dielectric_constant": 5.33, "static_dielectric_constant": 24.2, "mean_born_charges_e": {"Hf": 4.76, "Mg": 2.21, "N": -3.21, "O": -2.57, "Zr": 4.94}}, "notes_on_the_results": {"remarks": ["1 of the 6 melts showed Bragg peaks at first, and ended amorphous only when cooled again, faster."]}, "run_times": ["r²SCAN+rVV10 relaxation, perturbation theory with a field and Allen–Feldman sums in our DFT code (102 atoms): 871 s on 16 vCPUs (AMD EPYC)."]}